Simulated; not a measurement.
{"formula": "RbAg2PSe3S", "space_group": "Cm", "property": "electric field gradients and quadrupole couplings", "method": {"name": "r²SCAN+rVV10", "program": "dft", "known_error": "In our tests on 74 crystals, 83 quadrupole couplings of various elements lay typically 10% from the measured ones, and within 25% four times in five, though small ones can be far off."}, "notes": ["The gradients are for atoms at rest. Vzz is the tensor's principal value of largest size. A coupling is the size of eQVzz/h, for the isotope's tabulated quadrupole moment Q (Stone, IAEA, INDC(NDS)-0833, 2021). A site's number counts its element's sites in the structure's order.", "The remaining notes are on the crystal's structure and ground state.", "r²SCAN+rVV10 puts Cu's and Ag's filled d levels too high, so such a compound's gap is typically 0.6 to 1.1 eV too narrow, and can close."], "caution": "The crystal's structure or ground state is in some doubt; see the notes after the results.", "values": {"sites": {"Rb": {"Vzz_1e21_V_per_m2": 1.45, "asymmetry": 0.28, "Vzz_axis": "at 62° to its shortest bond (to S)", "isotope": "87Rb", "quadrupole_coupling_size_MHz": 4.69, "highest_NQR_line_MHz": 2.38}, "Ag": {"Vzz_1e21_V_per_m2": 8.03, "asymmetry": 0.05}, "P": {"Vzz_1e21_V_per_m2": 0.62, "asymmetry": 0.42}, "Se1": {"Vzz_1e21_V_per_m2": 43.4, "asymmetry": 0.54}, "Se2": {"Vzz_1e21_V_per_m2": 44.4, "asymmetry": 0.52}, "S": {"Vzz_1e21_V_per_m2": 18.5, "asymmetry": 0.53, "isotope": "33S", "quadrupole_coupling_size_MHz": 31.1, "highest_NQR_line_MHz": 16.3}}}, "structure": {"cell": {"a": 8.505, "b": 9.726, "c": 6.237, "beta": 129.24}, "sites": [["Rb", "2a", 0, 0, 0], ["Ag", "4b", 0.0597, 0.2513, 0.5911], ["P", "2a", 0.5379, 0, 0.0799], ["Se", "2a", 0.2264, 0, 0.6756], ["Se", "4b", 0.1946, 0.3118, 0.1011], ["S", "2a", 0.5324, 0, 0.4035]], "relaxed_in": "r²SCAN+rVV10", "starting_structure": "a calculated one from the Open Quantum Materials Database"}, "ground_state": {"method": "r²SCAN+rVV10", "program": "dft", "energy_above_hull_meV_per_atom": 13, "magnetic_order": "none"}, "notes_on_the_results": {"notes": ["The remaining notes are on the crystal's structure and ground state.", "The crystal's relaxation moved far from the starting structure."]}, "run_times": {"this_property": ["r²SCAN+rVV10 single point with electric field gradients (8 atoms, 192 k-points): 50 s on 4 vCPUs (Intel Xeon)."]}}